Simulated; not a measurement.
{"formula": "Ba2Pt3AuBi4", "space_group": "P-4m2", "property": "Mössbauer parameters", "of": {"nucleus": "197Au"}, "method": {"name": "r²SCAN+rVV10", "program": "dft", "known_error": "Those of linear gold(I) were 11 to 38% too small, and those of square-planar gold(III) up to 1.9 mm/s off, most of all where the measured one is near zero."}, "notes": ["Spin–orbit coupling is left out, which can move the gradients at and beside Pt, Au and Bi. In our tests it moved some heavy elements' by next to nothing, and Bi's in Bi₂Se₃ by over half.", "The line was fitted to shifts from −1.47 to +2.45 mm/s, so one outside that range may be further off."], "structure": {"cell": {"a": 4.944, "c": 10.852}, "sites": [["Ba", "2g", 0, 0.5, 0.2399], ["Pt", "1a", 0, 0, 0], ["Pt", "2g", 0, 0.5, 0.6196], ["Au", "1b", 0.5, 0.5, 0], ["Bi", "1c", 0.5, 0.5, 0.5], ["Bi", "1d", 0, 0, 0.5], ["Bi", "2g", 0, 0.5, 0.871]], "relaxed_in": "r²SCAN+rVV10", "starting_structure": "a calculated one from the Alexandria database"}, "values": {"sites": {"Au": {"isomer_shift_mm_per_s": null, "quadrupole_splitting_mm_per_s": -0.48, "Vzz_1e21_V_per_m2": -4.51, "asymmetry": 0, "Vzz_axis": "along c"}}}, "ground_state": {"method": "r²SCAN+rVV10", "program": "dft", "energy_above_hull_meV_per_atom": 18, "magnetic_order": "none"}, "notes_on_the_results": {"notes": ["The parameters are for atoms at rest. Velocities are for the γ ray of 77.3 keV. The splitting has the sign of eQVzz, for the ground level's tabulated quadrupole moment Q of +547 mb (Stone, IAEA, INDC(NDS)-0833, 2021).", "At Au the isomer shift comes out as +2.74 mm/s.", "By Löwdin's projections in the DFT code, Au's d orbitals hold 9.69 electrons, and dxy + dx²−y² − (dxz + dyz)/2 − dz² is +0.01, with z along the axis of Vzz. These counts move charge from anions to cations, so they compare only between sites with like neighbours, and to about 0.03 electron. A positive imbalance makes Vzz more positive, but uneven p orbitals, which aren't counted, often outweigh it.", "The isomer shift is against a source in Pt, from the density at the nucleus by a straight line that is fitted to the measured shifts of 12 sites. It misses those by nearly a fifth of their range, so the shift isn't given as a value."]}, "run_times": {"this_property": ["r²SCAN+rVV10 single point with electric field gradients (10 atoms, 1,440 k-points): 1.7 min on 4 vCPUs (Intel Xeon).", "r²SCAN+rVV10 single point with electric field gradients on a coarser k-mesh as a check (10 atoms, 648 k-points): 93 s on 4 vCPUs (Intel Xeon).", "r²SCAN+rVV10 single point (10 atoms, 384 k-points): 57 s on 4 vCPUs (AMD EPYC).", "Together these used 17 vCPU-minutes."]}}